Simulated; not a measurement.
{"formula": "C14H16O", "space_group": "P-1", "property": "refractive index and optical absorption", "method": {"name": "r²SCAN+rVV10 by independent particles, moved to HSE06's gap, without excitons, local fields, phonons or spin–orbit coupling", "program": "dft", "known_error": "In our tests on three crystals of molecules or rare-gas atoms the refractive index was 6 to 9% too high, partly because their relaxed cells are denser than the measured ones."}, "notes": ["Local fields, which are strong in a molecule or a molecular ion, would lower the index most along its bonds, and can halve the birefringence, though they hardly changed a carbonate's.", "The onsets rest on HSE06's gap, which is too narrow in such crystals, and leave out excitons, which lower a real edge and so take back much of that error, or reverse it. In our two tests, that gap lay 0.3 and 0.4 eV above the measured edge of absorption.", "Coordinates of k are in the reciprocal axes of the conventional cell.", "The remaining notes are on the crystal's structure and ground state.", "In a crystal of molecules, the gap in r²SCAN+rVV10 was typically 35 to 45% narrower than by G₀W₀ in our tests."], "values": {"refractive_index_at_long_wavelengths": 1.72, "electronic_permittivity": 2.97, "refractive_index_at_589_nm": 1.76, "refractive_index_at_589_nm_by_polarisation": {"nearly perpendicular to the bc plane": 1.58, "at 3° from c": 1.81, "at 7° from b": 1.87}, "birefringence_at_long_wavelengths": 0.248, "birefringence_at_589_nm": 0.283, "abbe_number": 29, "onset_of_direct_absorption_at_1_per_μm_eV": 4.72, "onset_above_band_gap_eV": 0.36, "onset_of_direct_absorption_at_10_per_μm_eV": 4.87, "direct_absorption_at_589_nm_per_μm": 0, "efficiency_of_an_ideal_solar_cell_0.5_μm_thick_by_direct_absorption_percent": 0.0}, "structure": {"cell": {"a": 7.245, "b": 7.995, "c": 9.047, "alpha": 83.52, "beta": 80.81, "gamma": 80.62}, "sites": [["C", "2i", 0.1863, 0.0981, 0.1076], ["C", "2i", 0.1853, 0.8922, 0.3393], ["C", "2i", 0.2234, 0.1207, 0.9381], ["C", "2i", 0.2219, 0.9117, 0.1682], ["C", "2i", 0.2421, 0.3971, 0.1214], ["C", "2i", 0.2397, 0.295, 0.8673], ["C", "2i", 0.246, 0.3257, 0.7112], ["C", "2i", 0.2527, 0.4269, 0.9537], ["C", "2i", 0.2665, 0.184, 0.3471], ["C", "2i", 0.2656, 0.4855, 0.6399], ["C", "2i", 0.274, 0.587, 0.8799], ["C", "2i", 0.2802, 0.6166, 0.7251], ["C", "2i", 0.2977, 0.2109, 0.1757], ["C", "2i", 0.306, 0.9967, 0.4044], ["H", "2i", 0.0347, 0.146, 0.1377], ["H", "2i", 0.0351, 0.9353, 0.3768], ["H", "2i", 0.0961, 0.4391, 0.1725], ["H", "2i", 0.1193, 0.2355, 0.3883], ["H", "2i", 0.1328, 0.8393, 0.1218], ["H", "2i", 0.2141, 0.7577, 0.38], ["H", "2i", 0.2339, 0.2212, 0.6487], ["H", "2i", 0.2805, 0.9827, 0.5274], ["H", "2i", 0.2695, 0.5084, 0.5191], ["H", "2i", 0.2854, 0.6908, 0.9437], ["H", "2i", 0.2954, 0.743, 0.6717], ["H", "2i", 0.3302, 0.4772, 0.1604], ["H", "2i", 0.3568, 0.2581, 0.391], ["H", "2i", 0.3691, 0.8588, 0.1296], ["H", "2i", 0.4488, 0.1725, 0.137], ["H", "2i", 0.4557, 0.9488, 0.3706], ["O", "2i", 0.2397, 0.0009, 0.8612]], "relaxed_in": "r²SCAN+rVV10", "starting_structure": "a measured one from the Crystallography Open Database"}, "ground_state": {"method": "r²SCAN+rVV10", "program": "dft", "energy_above_hull_meV_per_atom": 106, "magnetic_order": "none"}, "notes_on_the_results": {"notes": ["Every transition is moved up by 1.09 eV, which makes the least direct gap 4.36 eV, as in HSE06. That is also its band gap.", "The transition across r²SCAN+rVV10's least direct gap, at a point near k = (0.23, −0.41, 0.45), is forbidden or nearly so: its Kane energy 2|p|²/m is under 0.01 eV. The first transition at that point whose mean Kane energy is 1 eV or more lies 0.70 eV higher.", "Direct absorption that is under 1 per μm, but can still matter in a thick piece, begins at the least direct gap of 4.36 eV.", "Some polarisation reaches 1 per μm at 4.44 eV, and at 5.04 eV all of them do, a spread of 0.60 eV. The first polarisation lies at 41° from b and the last nearly perpendicular to the bc plane, 71° apart. In between, the strongest absorption falls back to 0.68 per μm, at 4.58 eV.", "Up to 11 eV, the mean ε₂, smoothed by 0.1 eV, has peaks of 3.9 at 5.1 eV, 3.3 at 6.5 eV and 1.4 at 7.6 eV.", "The remaining notes are on the crystal's structure and ground state.", "Its volume ends 7% smaller than in the measured structure from which it began. The calculation leaves out thermal and zero-point expansion."]}, "run_times": {"this_property": ["HSE06 single point with band energies (62 atoms, 12 k-points, bands at 8 k-points): 17 s on 16 vCPUs (AMD EPYC).", "r²SCAN+rVV10 single point with independent-particle optics (62 atoms, 40 k-points, 212 bands, k·p interpolation between the k-points): 34 s on 16 vCPUs (AMD EPYC).", "r²SCAN+rVV10 single point with independent-particle optics (62 atoms, 40 k-points, 1 k-point for the optics, 83 empty bands): 30 s on 16 vCPUs (AMD EPYC).", "Together these used 22 vCPU-minutes."]}}